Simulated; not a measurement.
{"formula": "K3YbSi2O7", "space_group": "P6_3/mcm", "property": "relaxed structure and formation energy", "method": {"name": "r²SCAN", "program": "dft", "known_error": "On oxides and halides in our tests, it missed measured formation enthalpies by 0.07 eV per atom and volumes by 1% on average. Its competing phases and elements may have used any of our builds. Put on one zero, their energies agreed within 0.13 meV per atom in nine of ten, but about one magnetic run in fifty ended in another state."}, "notes": ["A learned potential took the relaxation's first steps, and DFT finished it. No distortion of lower symmetry was looked for, except any that an order of spins or orbitals brings, so the crystal may be unstable against one.", "The values with spin–orbit coupling rest on a further run, with no atom moved and the spins started along c. All the others leave it out.", "The hull is built from a list of measured and predicted phases of these elements, in the same method. Most of those were relaxed by a learned potential and then loosely by DFT, which in a few left the potential's cell as it was.", "A label such as K1 counts that element's sites, in the structure's order.", "The formation energy is relative to bcc K, fcc Yb, diamond Si and O₂ molecules.", "r²SCAN binds trivalent Yb too weakly, by about 0.6 eV for each Yb atom beyond its usual error, and divalent YbCl₂ by 0.4, in our tests against measurement. It also puts Yb's filled 4f levels too high, which narrows the gap of a compound of divalent Yb or closes it.", "Its gap is called direct or indirect in the zone of the magnetic cell, which is twice as large as the crystal's primitive cell and folds its bands.", "Beside the open 4f shell of trivalent Ce, Eu or Yb, the gap in r²SCAN usually opens at the 4f levels, and was 4 to 8 times too narrow in our tests on five oxides.", "With spin–orbit coupling a gap in r²SCAN is usually too narrow, so it needn't be nearer the real one than the gap without.", "r²SCAN can choose the wrong magnetic order, or give one to a crystal that really has none."], "caution": "Some of these results are doubtful; see the notes after them.", "values": {"formation_energy_eV_per_atom": -2.857, "energy_above_hull_meV_per_atom": 0, "cohesive_energy_eV_per_atom": 5.46, "band_gap_eV": 0.74, "gap_is_direct": true, "least_direct_gap_eV": 0.74, "density_g_per_cm3": 3.86, "volume_Å3_per_atom": 15.17, "magnetic_order": "antiferromagnetic", "kind_of_order_is_decided_in_this_method": false, "net_moment_μB_per_formula_unit": 0.0, "formation_energy_with_spin_orbit_eV_per_atom": -2.866, "band_gap_with_spin_orbit_eV": 0.53, "dimensions_of_bonding": 3, "is_polar": false, "nearest_neighbours_Å": {"Si–O": 1.62, "Yb–O": 2.21, "K–O": 2.73}, "neighbours": {"K1": "6 O at 2.73 Å", "K2": "9 O (6 at 2.89 and 3 at 2.96 Å)", "K3": "9 O (8 at 2.73 to 2.99 and 1 at 3.39 Å) and 4 Si (1 at 3.27, 1 at 3.33 and 2 at 3.38 Å) [1 more O at 3.74 Å]", "Yb1": "6 O at 2.26 Å [YbO₆ trigonal prism]", "Yb2": "6 O at 2.21 Å [YbO₆ octahedron, angles 87 to 94°]", "Si": "4 O (3 at 1.62 and 1 at 1.67 Å) [SiO₄ tetrahedron]", "O1": "2 Si at 1.67 Å (133° apart) and 4 K (2 at 2.96 and 2 at 3.39 Å)", "O2": "1 Si at 1.62 Å, 1 Yb at 2.26 Å and 3 K (1 at 2.73 and 2 at 2.93 Å)", "O3": "1 Si at 1.62 Å, 1 Yb at 2.21 Å and 4 K at 2.73 to 2.99 Å"}, "shortest_distances_of_other_pairs_Å": {"Si–Si": 3.07, "K–K": 3.5, "K–Yb": 3.52, "Yb–Si": 3.68}, "lowest_mixture_of_other_formulas": [{"formula": "K2SiO3", "space_group": "Cmce", "share_of_atoms": 0.615, "formation_energy_eV_per_atom": -2.538, "structure_is_by_analogy": true}, {"formula": "K4Yb2Si8O21", "space_group": "C2/c", "share_of_atoms": 0.224, "formation_energy_eV_per_atom": -2.999, "structure_is_from": "the Materials Project"}, {"formula": "Yb2O3", "space_group": "Ia-3", "share_of_atoms": 0.16, "formation_energy_eV_per_atom": -3.469, "structure_is_from": "the Materials Project"}], "energy_above_that_mixture_meV_per_atom": -66}, "measured": ["Measured at an unlisted temperature: a = 9.782 Å and c = 14.240 Å (Vidican et al., Journal of Solid State Chemistry 170, 203, 2003; COD 1536025). The relaxed volume is 0.2% larger. In the measured cell, the relaxed fractional coordinates put every atom within 0.02 Å of its measured place.", "Measured: volume 15.13 Å³/atom (diffraction)."], "structure": {"cell": {"a": 9.793, "c": 14.242}, "sites": [["K", "2b", 0, 0, 0], ["K", "4c", "1/3", "2/3", 0.25], ["K", "12k", 0.3322, 0, 0.0912], ["Yb", "2a", 0, 0, 0.25], ["Yb", "4d", "1/3", "2/3", 0], ["Si", "12k", 0.3421, 0, 0.6424], ["O", "6g", 0.5902, 0, 0.25], ["O", "12k", 0.1768, 0, 0.6484], ["O", "24l", 0.1563, 0.4782, 0.5908]], "relaxed_in": "r²SCAN", "before_relaxation": {"source": "a measured one from the Crystallography Open Database", "space_group": "P6_3/mcm", "cell": {"a": 9.782, "c": 14.24}, "sites": [["K", "2b", 0, 0, 0], ["K", "4c", "1/3", "2/3", 0.25], ["K", "12k", 0.3317, 0, 0.0924], ["Yb", "2a", 0, 0, 0.25], ["Yb", "4d", "1/3", "2/3", 0], ["Si", "12k", 0.3428, 0, 0.6424], ["O", "6g", 0.5913, 0, 0.25], ["O", "12k", 0.1768, 0, 0.6477], ["O", "24l", 0.1563, 0.4779, 0.591]]}}, "notes_on_the_results": {"notes": ["Through its 6 O, each Yb shares corners with 6 Si. Through its 4 O, Si shares corners with 3 Yb and 1 Si (Si–O–Si 133°). That count leaves out K.", "The K₂SiO₃ in the mixture lies 5 meV per atom below a measured form, which is in space group P2_1/c (COD 1530995).", "Another structure of this formula, one built by analogy with a form of K₃LuSi₂O₇, in space group P6_3/mmc, lies 3 meV per atom above the crystal, which counts as a tie, and has nearly the same volume.", "The relaxed crystal is itself among the listed phases, one from the Materials Project, and the Materials Project or the COD lists a sample in its space group.", "The magnetic order is undecided, since the states that were compared may fill their orbitals differently.", "Its band edges weren't searched for again with spin–orbit coupling, so its gap with that may be too wide."]}, "run_times": {"relaxation_and_ground_state": ["The learned potential PET-MAD, first guess at the structure, which DFT may not use (78 atoms): 10 s on 4 vCPUs (Intel Xeon).", "r²SCAN single point, 16 runs (78 atoms): from 43 s to 34 min (both of those: 18 k-points, spin-polarised, light settings) on 16 vCPUs, summing to 2.6 h.", "r²SCAN single point (78 atoms, 4×4×4 k-mesh, spin-polarised): 5.8 min on 32 vCPUs (Intel Xeon).", "r²SCAN relaxation (78 atoms, 18 k-points, spin-polarised, 8 steps): 5.9 min on 16 vCPUs (AMD EPYC).", "r²SCAN single point, 6 runs (156 atoms, spin-polarised): from 2.1 min to 3.8 min (both of those: 16 k-points, light settings) on 16 vCPUs, summing to 18 min.", "r²SCAN single point with band energies, 3 runs (156 atoms, spin-polarised): from 2.1 min (8 k-points, bands at 13 k-points) to 9.9 min (24 k-points, bands at 28 k-points) on 16 vCPUs, summing to 17 min.", "r²SCAN+SOC single point with band energies (156 atoms, 8 k-points, bands at 13 k-points): 19 min on 16 vCPUs (AMD EPYC).", "Together these used 60 vCPU-hours."]}}